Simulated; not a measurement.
{"formula": "Nd10OSe14", "space_group": "I4_1/acd", "property": "relaxed structure and ground state", "method": {"name": "BLYP", "program": "our DFT code", "in_general": "The crystal is relaxed with density functional theory in our DFT code, a plane-wave PAW code, using BLYP, a GGA functional, with spin. DFT starts from a learned potential's guess (PET-MAD or PET-OMat) where that lies near the starting structure, and from the starting structure too where the guess goes far. A few collinear magnetic orders are tried wherever a moment survives, and the relaxation keeps the starting symmetry unless such an order lowers it. All this is at 0 K, for perfectly ordered crystals, without zero-point energy, spin–orbit coupling, a Hubbard U or long-range dispersion forces.", "caveats": ["Holding 4f in the core can leave false steps in formation energy against La and Lu, which keep it in the valence. We haven't measured them in BLYP. A frozen 4f shell overstates the lanthanides' contraction. In our r²SCAN tests against measured cells, insulators' volumes were typically 2% too large with Pr or Nd and 1 to 2% too small with Dy to Tm, against 0.5% too large with Y, La or Lu.", "Our PAW files hold the 4f electrons of Nd in the core, as those of a trivalent ion, so its 4f moments and levels are left out unless a method treats that shell by name."]}, "notes": ["Nd is calculated as trivalent, with its 4f electrons held in the core, so their moment and levels are left out. Its PAW file is pslibrary's, regenerated by Quantum ESPRESSO 7.5's atomic code with an added f projector that was set by agreement with VASP.", "Holding 4f in the core can leave false steps in formation energy against La and Lu, which keep it in the valence. We haven't measured them in BLYP. A frozen 4f shell overstates the lanthanides' contraction. In our r²SCAN tests against measured cells, insulators' volumes were typically 2% too large with Pr or Nd and 1 to 2% too small with Dy to Tm, against 0.5% too large with Y, La or Lu."], "values": {"volume_Å3_per_atom": 27.54, "density_g_per_cm3": 6.18, "formation_energy_eV_per_atom": -2.001, "band_gap_eV": 1.5, "least_direct_gap_eV": 1.53, "magnetic_order_without_4f_moments": "none"}, "structure": {"origin_choice": 2, "cell": {"a": 16.083, "c": 21.292}, "sites": [["Nd", "16f", 0.1364, 0.3864, 0.125], ["Nd", "32g", 0.0074, 0.1215, 0.8098], ["Nd", "32g", 0.1254, 0.0288, 0.0471], ["O", "8a", 0, 0.25, 0.375], ["Se", "16e", 0.3456, 0, 0.25], ["Se", "32g", 0.0263, 0.1172, 0.505], ["Se", "32g", 0.0369, 0.0692, 0.1725], ["Se", "32g", 0.1519, 0.0757, 0.9052]], "relaxed_in": "BLYP", "starting_structure": "a measured one from the Crystallography Open Database", "before_relaxation": {"space_group": "I4_1/acd", "origin_choice": 2, "cell": {"a": 15.598, "c": 20.629}, "sites": [["Nd", "16f", 0.1338, 0.3838, 0.125], ["Nd", "32g", 0.0046, 0.1208, 0.8093], ["Nd", "32g", 0.1296, 0.0269, 0.0474], ["O", "8a", 0, 0.25, 0.375], ["Se", "16e", 0.354, 0, 0.25], ["Se", "32g", 0.0225, 0.1188, 0.5024], ["Se", "32g", 0.0388, 0.0706, 0.1716], ["Se", "32g", 0.157, 0.0711, 0.9073]]}}, "measured": ["The calculation began from the structure of COD 1508489 (Weber et al., Crystals, 2012, doi:10.3390/cryst2031136)."], "notes_on_the_results": {"notes": ["Relaxed Nd₁₀OSe₁₄: space group I4_1/acd, 100 atoms in the primitive cell, 27.54 Å³ per atom, 6.18 g/cm³", "Neighbours: Nd1 has 8 Se at 3.05 to 3.24 Å. Nd2 has 1 O at 2.49 Å and 7 Se at 2.95 to 3.63 Å [1 more Se at 4.19 Å]. Nd3 has 8 Se (7 at 2.96 to 3.18 and 1 at 3.80 Å). O has 4 Nd at 2.49 Å. Se1 has 6 Nd (2 at 3.00, 2 at 3.24 and 2 at 3.32 Å). Se2 has 5 Nd (4 at 2.95 to 3.11 and 1 at 3.63 Å). Se3 has 5 Nd at 3.05 to 3.17 Å. Se4 has 6 Nd (5 at 3.04 to 3.18 and 1 at 3.80 Å). The shortest Nd–Nd distance is 3.97 Å.", "Formation energy: −2.001 eV per atom, from double hcp Nd (space group P6_3/mmc), O₂ molecules and trigonal Se (space group P3_121).", "Magnetism: no moments survive from a start with parallel spins. Nd's 4f moment is left out, since its 4f electrons are held in the core.", "Band gap (BLYP): 1.50 eV, indirect, from Γ to a point near k = (0, 0, 0.33). At their nearest, the two edges' k-points lie 0.10 Å⁻¹ apart. The least direct gap is 1.53 eV, at Γ. Here k is in the reciprocal axes of the conventional cell."]}, "run_times": {"this_calculation": ["The learned potential PET-OMat, first guess at the structure, which DFT may not use (100 atoms): 11 s on 4 vCPUs (AMD EPYC).", "Our DFT code, BLYP single point, 2 runs (100 atoms): 83 s (16 k-points) and 2.2 min (4 k-points, spin-polarised) on 16 vCPUs (AMD EPYC).", "Our DFT code, BLYP relaxation (100 atoms, 4 k-points, 8 steps): 7.9 min on 16 vCPUs (AMD EPYC).", "Our DFT code, BLYP single point with band energies, 2 runs (100 atoms, 4 k-points): 4.6 min (bands at 9 k-points) and 7.7 min (bands at 25 k-points) on 16 vCPUs (AMD EPYC).", "Together these used 6.4 vCPU-hours."]}}